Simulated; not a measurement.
{"formula": "CuPtAsSe2", "space_group": "Cmc2_1", "property": "Bader charges", "method": {"name": "r²SCAN, with Bader's analysis of the density", "program": "our DFT code", "known_error": "In our tests on over 100 crystals, our DFT code's and VASP's mean charges of an element differed by 0.01 e in the median, and by about 0.3 e at most, in perchlorates, where our DFT code's match a calculation with all the electrons."}, "notes": ["A Bader charge is not an oxidation state: in a salt it's usually smaller, and in an alloy it also counts how the atoms share the space.", "Our own script averages the atoms' charges, and gives any maximum of the density on a bond between two like atoms of a non-metal or metalloid to those atoms.", "Electrons between the atoms, as in an electride, count as an atom's unless the density has a maximum there.", "The values leave out spin–orbit coupling.", "The remaining notes are on the crystal's structure and ground state.", "r²SCAN puts Cu's and Ag's filled d levels too high, so such a compound's gap is typically 0.6 to 1.1 eV too narrow, and can close."], "structure": {"cell": {"a": 3.889, "b": 16.488, "c": 6.072}, "sites": [["Cu", "4a", 0, 0.0508, 0], ["Pt", "4a", 0, 0.3192, 0.0122], ["As", "4a", 0, 0.2648, 0.3952], ["Se", "4a", 0, 0.0849, 0.623], ["Se", "4a", 0, 0.3831, 0.6349]], "relaxed_in": "r²SCAN", "starting_structure": "a calculated one, made by putting other elements into a structure from the Materials Project or the Crystallography Open Database and relaxing it with the learned potential PET-OMat"}, "values": {"mean_charges_e": {"Cu": 0.43, "Pt": -0.09, "As": 0.4, "Se": -0.37}, "mean_basin_volumes_Å3": {"Cu": 14.2, "Pt": 19.2, "As": 17.4, "Se": 23.3}}, "ground_state": {"method": "r²SCAN", "program": "our DFT code", "energy_above_hull_meV_per_atom": 0, "magnetic_order": "none"}, "run_times": {"this_property": ["Our DFT code, r²SCAN single point with Bader charges (10 atoms, 450 k-points): 69 s on 4 vCPUs (AMD EPYC)."]}}